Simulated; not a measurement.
{"formula": "Cs3CaCe2S6", "space_group": "C2/m", "property": "orbital make-up of the electronic states", "method": {"name": "r²SCAN+rVV10, with Löwdin's projections of the states", "program": "our DFT code", "known_error": "In our tests on 61 crystals, our DFT code and VASP agreed within 0.05 eV on a centre and 1 point on a share nine times in ten, but another choice of orbitals often changes a share by 10 to 60% of itself, and typically moves a centre by 0.1 eV, or by 0.3 for an early metal's d and 0.7 for a metal's p."}, "notes": ["Our DFT code projects the states on free atoms' orbitals, made orthogonal by Löwdin's method, and our own script averages over energy, so counts and shares are approximate.", "A shell's centre is the mean energy of the middle 80% of its filled states, over all its element's atoms, and its marks are the means around their 10% and 90% points. Its count includes its share of the bonds, so a formally empty shell has one too.", "Energies are from the Fermi level, and states are counted down to −12 eV, or −17 for Cs 5p, Ce 5d and S 3p. A shell may have gaps between its marks, so its centre is a mean and needn't be a level. Weight in a distant band can pull a mark far out, and the centre too.", "Densities of states are of both spins, and are converged to about 5%, except beside narrow peaks and in dips. Those at the Fermi level are averaged over about 0.1 eV, so beside a steep edge they take in its tail.", "The empty d shell of Cs isn't projected on, though those of Ca, Sr and Ba are. So the other atoms' figures take in part of that weight, and can read up to about a fifth higher than they would beside one of those three.", "Most metals' empty p shells aren't projected on, so their neighbours' counts and shares take in part of that weight.", "The empty d shell of Ca is projected on for the shares, and not for the counts.", "The d shells of Ca and Ce are wide enough to take in part of the neighbours' states, so their weight in the filled states and at the Fermi level can be too high.", "These states are calculated without spin–orbit coupling, which would split Ce 4f and Cs 5p.", "The remaining notes are on the crystal's structure and ground state.", "r²SCAN leaves the 4f electron of trivalent Ce at the Fermi level, which can make an insulator a metal. A partly filled 4f shell has several states in r²SCAN, and a calculation can end in one that is up to 0.1 eV per atom above the lowest.", "r²SCAN+rVV10 can give a metal moments that are too large, or that the real one lacks, and can choose the wrong order."], "caution": "The crystal's structure or ground state is in some doubt; see the notes after the results.", "values": {"filled_shells": {"Cs 5p": {"electrons_per_atom": 6.0, "centre_eV": -8.98, "lower_mark_eV": -9.5, "upper_mark_eV": -8.7}, "Ce 5d": {"electrons_per_atom": 2.0, "centre_eV": null, "lower_mark_eV": null, "upper_mark_eV": -2.1}, "Ce 4f": {"electrons_per_atom": 1.1, "centre_eV": -0.89, "lower_mark_eV": -2.1, "upper_mark_eV": 0.0}, "S 3p": {"electrons_per_atom": 4.9, "centre_eV": -2.28, "lower_mark_eV": -3.2, "upper_mark_eV": -1.6}}, "states_at_the_fermi_level_per_eV_per_atom": 0.9, "mean_states_per_eV_per_atom_in_ranges_from_the_fermi_level": {"−1.5 to 0 eV": 0.17, "−0.3 to 0 eV": 0.28, "0 to 0.3 eV": 0.27, "0 to 1.5 eV": 1.37}, "shares_at_the_fermi_level_percent": {"Ce 4f": 99}, "states_at_the_fermi_level_per_eV_per_atom_of_its_element": {"Ca 3d": 0.007, "Ce 5d": 0.004, "Ce 4f": 5.36, "S 3p": 0.003}}, "structure": {"cell": {"a": 7.244, "b": 12.537, "c": 8.351, "beta": 106.76}, "sites": [["Cs", "2a", 0, 0, 0], ["Cs", "4g", 0, 0.3375, 0], ["Ca", "2d", 0, 0.5, 0.5], ["Ce", "4h", 0, 0.167, 0.5], ["S", "4i", 0.2192, 0, 0.6831], ["S", "8j", 0.2327, 0.3287, 0.6852]], "relaxed_in": "r²SCAN+rVV10", "starting_structure": "a calculated one from the Alexandria database"}, "ground_state": {"method": "r²SCAN+rVV10", "program": "our DFT code", "energy_above_hull_meV_per_atom": 0, "magnetic_order": "antiferromagnetic", "kind_of_order_is_decided_in_this_method": false}, "notes_on_the_results": {"notes": ["Part of Ce 5d lies far down, among the s bands, which pull its lower mark down to −12.1 eV, and can pull its centre too, which comes out at −3.86 eV, so neither is given as a value.", "Within 1.5 eV of the Fermi level the density of states, per eV and atom and averaged over about 0.1 eV, is highest (4.80) at +1.20 eV. It stays above half of that from +1.07 to +1.38 eV. Unaveraged, it is under 0.002, as in a gap or a very light band, from about −1.38 to −0.07 eV.", "The remaining notes are on the crystal's structure and ground state.", "The magnetic order is undecided, since the states that were compared may fill their orbitals differently.", "The ground state's Fermi level lies less than 0.1 eV above a gap of about 1.3 eV, with 2 electrons between them for every 24 atoms, and less than 0.1 eV below a gap of about 0.6 eV, with 2 holes between them for every 24 atoms."]}, "run_times": {"this_property": ["Our DFT code, r²SCAN+rVV10 single point with density of states, 2 runs (24 atoms, 75 k-points, 486-point k-mesh for the density of states, spin-polarised): 3.4 min each on 16 vCPUs (AMD EPYC).", "Of these, the runs added for the analysis of the shells (methods run: r²SCAN+rVV10) used 54 vCPU-minutes.", "Of these, the runs added for the analysis of the Fermi level (methods run: r²SCAN+rVV10) used 55 vCPU-minutes.", "A calculation may also rest on runs that weren't added for it."]}}